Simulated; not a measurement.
{"formula": "SrMg2AuSi", "space_group": "I4mm", "property": "Mössbauer parameters", "of": {"nucleus": "197Au"}, "method": {"name": "r²SCAN", "program": "dft", "known_error": "Those of linear gold(I) were 11 to 38% too small, and those of square-planar gold(III) up to 1.9 mm/s off, most of all where the measured one is near zero."}, "notes": ["Spin–orbit coupling is left out, which can move the gradients at and beside Au. In our tests it moved some heavy elements' by next to nothing, and Bi's in Bi₂Se₃ by over half.", "The line was fitted to shifts from −1.47 to +2.45 mm/s, so one outside that range may be further off."], "structure": {"cell": {"a": 4.446, "c": 11.611}, "sites": [["Sr", "2a", 0, 0, 0], ["Mg", "4b", 0, 0.5, 0.2401], ["Au", "2a", 0, 0, 0.385], ["Si", "2a", 0, 0, 0.6012]], "relaxed_in": "r²SCAN", "starting_structure": "a calculated one from the Open Quantum Materials Database"}, "values": {"sites": {"Au": {"isomer_shift_mm_per_s": null, "quadrupole_splitting_mm_per_s": -2.69, "Vzz_1e21_V_per_m2": -25.3, "asymmetry": 0, "Vzz_axis": "along c (towards a neighbouring Si)"}}}, "ground_state": {"method": "r²SCAN", "program": "dft", "energy_above_hull_meV_per_atom": 7, "magnetic_order": "none"}, "notes_on_the_results": {"notes": ["The parameters are for atoms at rest. Velocities are for the γ ray of 77.3 keV. The splitting has the sign of eQVzz, for the ground level's tabulated quadrupole moment Q of +547 mb (Stone, IAEA, INDC(NDS)-0833, 2021).", "At Au the isomer shift comes out as +5.43 mm/s.", "By Löwdin's projections in the DFT code, Au's d orbitals hold 9.73 electrons, and dxy + dx²−y² − (dxz + dyz)/2 − dz² is +0.05, with z along the axis of Vzz. These counts move charge from anions to cations, so they compare only between sites with like neighbours, and to about 0.03 electron. A positive imbalance makes Vzz more positive, but uneven p orbitals, which aren't counted, often outweigh it.", "The isomer shift is against a source in Pt, from the density at the nucleus by a straight line that is fitted to the measured shifts of 12 sites. It misses those by nearly a fifth of their range, so the shift isn't given as a value."]}, "run_times": {"this_property": ["r²SCAN single point with electric field gradients (5 atoms, 3,888 k-points): 29 s on 4 vCPUs (Intel Xeon).", "r²SCAN single point with electric field gradients on a coarser k-mesh as a check (5 atoms, 1,600 k-points): 16 s on 4 vCPUs (Intel Xeon).", "r²SCAN single point (5 atoms, 864 k-points): 19 s on 4 vCPUs (AMD EPYC).", "Together these used 4.3 vCPU-minutes."]}}